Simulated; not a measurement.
{"subject": "Diffusion of one N adatom on Cu(110)", "series": ["Adatoms on Cu(110), in which the adatom changes", "N adatoms on metals' fcc (110) faces, in which the substrate's metal changes"], "substrate": "The cell has Cu₈₄ and one adatom, in 10.07 × 10.68 Å at 90°, and is 23.1 Å high. It was cut from the fcc crystal (a = 3.561 Å in r²SCAN+rVV10), with close-packed rows along x, and its lowest 36 atoms are held. The clean slab was relaxed in each semilocal method, also from one random shake, which found nothing lower by over 0.02 eV. No other reconstruction was tried, whatever the real face does.", "method": {"r²SCAN+rVV10": "Plane-wave PAW in the DFT code, with a cutoff of 510 eV (the middle of a smooth one), 3 × 3 k-points centred on Γ, Gaussian smearing of 0.15 eV extrapolated to zero, and a dipole correction. Sites and saddles were run without spin, unless a test of each found a lower magnetic state. Each site and saddle is converged to 0.03 eV/Å on DFT's own forces, and each saddle's DFT curvature along its path is negative or nearly zero, unless a doubt says otherwise. Forces had an SCF tolerance of 1e-6 eV an atom, which is looser than the default. Each energy had the default, and the program's search for lower electronic states.", "PBEsol": "Converged in the same way at its own lattice constant (+0.1%), with a cutoff of 510 eV. Its points began at r²SCAN+rVV10's, and it had no search of its own for other sites or paths.", "RPBE": "Converged in the same way at its own lattice constant (+3.2%), with a cutoff of 510 eV. Its points began at r²SCAN+rVV10's, and it had no search of its own for other sites or paths.", "search": "The learned potential PET-MAD-S v1.6.0, corrected to this case's 11 r²SCAN+rVV10 points, proposed the structures. From 7 unlike places it found 3 sites and traced 4 paths between sites. Exchange with the surface's atoms isn't covered. Every energy here is DFT's, but which sites a saddle joins, and the stability of each point in other directions, rest on that corrected potential.", "left_out": "The energies have no zero-point or thermal part, and no spin–orbit coupling. The cell is neutral, and the surface has no defects but those named."}, "known_errors": ["Against 87 measured barriers on flat faces, mostly of metals, r²SCAN+rVV10's median error is 26% (0.08 eV), more often too high than too low, which misses our mark of 20%. Between cases that share an adatom or a substrate and differ by over 0.1 eV, it has the right order in 169 of 186 pairs, with a mean error of 47% of the mean difference. The measurements have errors too, and those of different laboratories sometimes differ severalfold. On the 67 that all three have, the median errors are 25% in r²SCAN+rVV10, 26% in PBEsol and 19% in RPBE.", "Against 26 measured adsorption energies of metal atoms, nearly all on metals, r²SCAN+rVV10's median error is 26% (0.53 eV; always guessing the measured median gives 15%), and it binds too strongly in 21. That misses our mark of 10%.", "A harder search from other starts, begun on another potential, was made for 24 random cases of this sort. It changed none of 31 barriers by over 0.03 eV, and 2 more had a value in only one of the searches. Rearranged structures are only met by chance, and it met one over 0.1 eV below the usual search's lowest in 1 of those cases. In one its lowest site was 1.6 eV (20%) higher.", "In 15 random cases on flat metals, two more layers with a finer k-mesh and more vacuum changed barriers by a mean of 0.01 eV (2% of their mean size) and at most 0.03 eV, and adsorption energies by a mean of 0.04 eV (1% or less of their mean size) and at most 0.14 eV. In 1 case the larger cell gave no barrier. In one more the two cells' lowest sites were unlike structures, 2.8 eV apart.", "In 11 random cases on flat metals, a wider cell changed barriers by a mean of 0.01 eV (3% of their mean size) and at most 0.07 eV, and adsorption energies by a mean of 0.04 eV (1% of their mean size) and at most 0.11 eV. In one more the two cells' lowest sites were unlike structures, 1.1 eV apart."], "meanings": "An adsorption energy is from the clean slab and the free atom, and is negative where the atom binds. A barrier for hopping is the highest saddle on the lowest route that was found from the adatom's lowest site to a copy of it, less that site's energy. A structure counts as rearranged, and not as a site, if an atom of the slab has left its place, or if the adatom lies over 2 Å below where it would touch the slab from above (by covalent radii).", "energies_eV": {"barrier for hopping, in the easiest direction": {"r²SCAN+rVV10": 0.396, "PBEsol": 0.368, "RPBE": 0.314}, "barrier for hopping, in any other direction": {"r²SCAN+rVV10": 1.042, "PBEsol": 0.954, "RPBE": 0.68}, "adsorption energy": {"r²SCAN+rVV10": -4.092, "PBEsol": -4.717, "RPBE": -3.712}}, "agreement_between_methods": ["The barrier for hopping spans 0.082 eV among these 3 methods, or 23% of their mean size.", "The adsorption energy spans 1.005 eV among these 3 methods, or 24% of their mean size.", "They agree on the sign of each energy that more than one of them gives."], "rates_per_second": {"about": "At 25, 100, 250 and 400 °C, for crossing one copy of that saddle from the site that its barrier counts from, by transition-state theory with no tunnelling or recrossing. Every method takes r²SCAN+rVV10's prefactors, which treat the adatom alone, on a held slab, as a quantum harmonic oscillator. The prefactors haven't been checked against measurements, and an error of 0.1 eV in a barrier changes a rate 49-fold at 25 °C and 5.6-fold at 400 °C.", "hopping, in the easiest direction": {"prefactor": "7.7e12, 7.7e12, 7.7e12, 7.7e12 (from vibrations of 10.3, 11.4 and 13.4 THz at the site, and 13.6 and 15.1 THz across the saddle)", "r²SCAN+rVV10": "1.6e6, 3.5e7, 1.2e9, 8.3e9", "PBEsol": "4.7e6, 8.3e7, 2.2e9, 1.3e10", "RPBE": "3.8e7, 4.4e8, 7.3e9, 3.4e10", "fastest_over_slowest": "24, 13, 6.2, 4.1"}, "hopping, in any other direction": {"prefactor": "5.8e12, 6.4e12, 6.9e12, 7.2e12 (from vibrations of 10.3, 11.4 and 13.4 THz at the site, and 7.8 and 26.2 THz across the saddle)", "r²SCAN+rVV10": "1.4e-5, 5.4e-2, 6.4e2, 1.1e5", "PBEsol": "4.4e-4, 8.3e-1, 4.5e3, 5.2e5", "RPBE": "1.9e1, 4.2e3, 2.0e6, 5.9e7", "fastest_over_slowest": "1.3e6, 7.7e4, 3.1e3, 5.1e2"}}, "routes_in_r²SCAN+rVV10": {"barrier for hopping, in the easiest direction": "The route runs along the close-packed rows. On the corrected potential the route has 2 moves, of 1.3 and 1.3 Å, and advances by (2.5, 0.0) Å.", "barrier for hopping, in any other direction": "The route runs across the close-packed rows. On the corrected potential the route has 1 move, of 3.6 Å, and advances by (0.0, 3.6) Å."}, "sites_and_saddles_in_r²SCAN+rVV10": {"lowest site": {"place": "a hollow of the trough", "nearest_neighbours_A": "1 Cu at 1.94, 4 Cu at 2.00", "height_over_the_clean_slab's_outermost_atom_A": 0.51, "most_displaced_atom_of_the_slab": "Cu, by 0.30 Å", "adatom's_Bader_charge_e": -1.17, "adatom's_Hirshfeld_moment_muB": 0.0, "change_in_the_work_function_eV": 0.15, "atoms_around_the_adatom_A": "N 0.00 0.00 0.00; Cu 0.00 0.00 -1.94; Cu -1.25 -1.50 -0.40; Cu 1.25 -1.50 -0.40; Cu -1.25 1.50 -0.40; Cu 1.25 1.50 -0.40; Cu -2.59 0.00 -1.76; Cu 2.59 0.00 -1.76; Cu -1.27 1.81 -2.95; Cu -1.27 -1.81 -2.95; Cu 1.27 -1.81 -2.95; Cu 1.27 1.81 -2.95; Cu 0.00 -3.47 -1.55; Cu 0.00 3.47 -1.55; Cu -3.78 -1.75 -0.50; Cu -3.78 1.75 -0.50; Cu 3.78 1.75 -0.50; Cu 3.78 -1.75 -0.50"}, "saddle of the hop in the easiest direction": {"energy_over_the_lowest_site_eV": 0.396, "place": "0.5 Å from a long bridge, in the trough", "nearest_neighbours_A": "1 Cu at 1.87, 1 Cu at 1.88, 1 Cu at 1.89", "height_over_the_clean_slab's_outermost_atom_A": 0.44, "most_displaced_atom_of_the_slab": "Cu, by 0.16 Å", "adatom's_Bader_charge_e": -1.08, "adatom's_Hirshfeld_moment_muB": 0.0, "change_in_the_work_function_eV": 0.14, "adatom's_rough_share_of_the_motion_along_the_path": 0.67, "atoms_around_the_adatom_A": "N 0.00 0.00 0.00; Cu -0.59 -1.74 -0.35; Cu -0.59 1.75 -0.35; Cu 0.75 0.00 -1.73; Cu -1.83 0.00 -1.56; Cu 1.95 -1.71 -0.42; Cu 1.95 1.72 -0.42; Cu -0.56 -1.80 -2.87; Cu -0.56 1.80 -2.87; Cu -3.11 -1.80 -0.43; Cu -3.11 1.81 -0.43; Cu 3.26 0.00 -1.63; Cu 0.69 -3.54 -1.55; Cu 0.69 3.55 -1.55; Cu 1.97 -1.80 -2.89; Cu 1.97 1.80 -2.89"}, "saddle of the hop in another direction": {"energy_over_the_lowest_site_eV": 1.042, "place": "a short bridge, on a row", "nearest_neighbours_A": "2 Cu at 1.74, 1 Cu at 1.99", "height_over_the_clean_slab's_outermost_atom_A": 0.37, "most_displaced_atom_of_the_slab": "Cu, by 0.49 Å", "adatom's_Bader_charge_e": -1.07, "adatom's_Hirshfeld_moment_muB": 0.0, "change_in_the_work_function_eV": 0.14, "adatom's_rough_share_of_the_motion_along_the_path": 0.75, "atoms_around_the_adatom_A": "N 0.00 0.00 0.00; Cu 1.72 0.14 -0.22; Cu -1.72 0.14 -0.21; Cu 0.00 -1.51 -1.29; Cu 0.00 1.70 -1.29; Cu -1.28 0.11 -2.78; Cu 1.28 0.11 -2.78; Cu 2.56 -1.70 -1.53; Cu -2.56 -1.70 -1.53; Cu 2.56 1.93 -1.54; Cu -2.56 1.93 -1.54; Cu -1.26 -3.46 -0.38; Cu 1.26 -3.46 -0.38; Cu -1.25 3.66 -0.38; Cu 1.25 3.66 -0.38; Cu 3.92 0.12 -0.43; Cu -3.92 0.12 -0.42"}, "other site 1": {"energy_over_the_lowest_site_eV": 0.239, "place": "a long bridge, in the trough", "nearest_neighbours_A": "2 Cu at 1.86, 1 Cu at 1.94, 1 Cu at 1.95", "height_over_the_clean_slab's_outermost_atom_A": 0.33, "most_displaced_atom_of_the_slab": "Cu, by 0.10 Å", "adatom's_Bader_charge_e": -1.08, "adatom's_Hirshfeld_moment_muB": 0.0, "change_in_the_work_function_eV": 0.11, "atoms_around_the_adatom_A": "N 0.00 0.00 0.00; Cu 0.00 1.84 -0.25; Cu 0.00 -1.84 -0.25; Cu -1.30 0.00 -1.44; Cu 1.30 0.00 -1.44; Cu 2.56 1.83 -0.33; Cu 2.56 -1.83 -0.33; Cu -2.56 1.83 -0.33; Cu -2.56 -1.83 -0.33; Cu 0.00 1.79 -2.76; Cu 0.00 -1.79 -2.76; Cu 1.25 3.58 -1.47; Cu 3.79 0.00 -1.47; Cu -1.25 3.58 -1.47; Cu 1.25 -3.58 -1.47; Cu -3.79 0.00 -1.47; Cu -1.25 -3.58 -1.47; Cu 2.52 1.78 -2.77; Cu 2.52 -1.78 -2.77; Cu -2.52 1.78 -2.77; Cu -2.52 -1.78 -2.77; Cu -1.26 0.00 -4.00; Cu 1.26 0.00 -4.00"}}, "clean_surface": {"work_function_eV": {"r²SCAN+rVV10": 4.44, "PBEsol": 4.48, "RPBE": 4.18}, "top_layer's_d_band_centre_from_the_Fermi_level_eV": {"r²SCAN+rVV10": {"Cu": -2.43}}}, "free_atom": {"moment_muB": {"r²SCAN+rVV10": 3.0, "PBEsol": 3.0, "RPBE": 3.0}}, "run_times": ["r²SCAN+rVV10 relaxation of a bulk metal in the DFT code (1 atoms): 8 s on 8 vCPUs (AMD EPYC).", "r²SCAN+rVV10 relaxation of a clean slab (84 atoms): 425 s on 16 vCPUs (AMD EPYC).", "search for sites and paths on the learned potential PET-MAD-S v1.6.0 (85 atoms): 273 s on 8 vCPUs (AMD EPYC).", "r²SCAN+rVV10 single points that steer the search in the DFT code, 2 runs (85 atoms): 63 to 303 s each on 16 vCPUs (Intel Xeon).", "search for sites and paths on the learned potential PET-MAD-S v1.6.0, corrected to the DFT points so far, 2 runs (85 atoms): 319 to 380 s each on 8 vCPUs (AMD EPYC).", "r²SCAN+rVV10 points that settle a minimum, and its search for lower states, in the DFT code, 2 runs (85 atoms): 477 to 838 s each on 16 vCPUs (AMD EPYC).", "r²SCAN+rVV10 points that settle a saddle, and its search for lower states, in the DFT code, 2 runs (85 atoms): 1,260 to 1,288 s each on 16 vCPUs (Intel Xeon).", "r²SCAN+rVV10 single point of a clean slab, with the search for lower states, in the DFT code (84 atoms): 486 s on 16 vCPUs (AMD EPYC).", "r²SCAN+rVV10 states of a free atom in the DFT code (1 atoms): 41 s on 8 vCPUs (AMD EPYC).", "r²SCAN+rVV10 single points for the adatom's vibrations in the DFT code, 3 runs (85 atoms): 474 to 883 s each on 16 vCPUs (Intel Xeon).", "PBEsol relaxation of a bulk metal in the DFT code (1 atoms): 7 s on 8 vCPUs (AMD EPYC).", "PBEsol relaxation of a clean slab, 2 runs (84 atoms): 30 to 245 s each on 16 vCPUs (AMD EPYC).", "PBEsol single point of a clean slab, with the search for lower states, in the DFT code (84 atoms): 595 s on 16 vCPUs (Intel Xeon 6975P-C).", "PBEsol states of a free atom in the DFT code (1 atoms): 15 s on 8 vCPUs (AMD EPYC).", "PBEsol points that settle a minimum, and its search for lower states, in the DFT code, 2 runs (85 atoms): 703 to 916 s each on 16 vCPUs (Intel Xeon).", "PBEsol points that settle a saddle, and its search for lower states, in the DFT code, 2 runs (85 atoms): 549 to 551 s each on 16 vCPUs (AMD EPYC, Intel Xeon).", "RPBE relaxation of a bulk metal in the DFT code (1 atoms): 6 s on 8 vCPUs (AMD EPYC).", "RPBE relaxation of a clean slab, 2 runs (84 atoms): 29 to 254 s each on 16 vCPUs (AMD EPYC).", "RPBE single point of a clean slab, with the search for lower states, in the DFT code (84 atoms): 556 s on 16 vCPUs (Intel Xeon 6975P-C).", "RPBE states of a free atom in the DFT code (1 atoms): 16 s on 8 vCPUs (AMD EPYC).", "RPBE points that settle a minimum, and its search for lower states, in the DFT code, 2 runs (85 atoms): 605 to 929 s each on 16 vCPUs (Intel Xeon).", "RPBE points that settle a saddle, and its search for lower states, in the DFT code, 2 runs (85 atoms): 485 to 549 s each on 16 vCPUs (AMD EPYC, Intel Xeon)."]}